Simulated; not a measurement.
{"formula": "Cu4FeSe4", "space_group": "I-42m", "property": "magnetocrystalline anisotropy and orbital moments", "method": {"name": "r²SCAN with spin–orbit coupling, in the projected form, by second variation, summed by tetrahedra", "program": "dft", "known_error": "On 20 ferromagnetic metals in our tests, given their measured structures and orders, it had the measured easy direction for 16 and the anisotropy constant within a factor of two for 10, but another order can reverse its sign. r²SCAN has no unique form for spins that can tilt. On 60 random magnets with small cells, in the DFT code but with smearing, older PAW data and coarser k-meshes, the spin–orbit part in its multicollinear form, which we trust less, differed from the projected form's by a median of 21%, and had the other sign for 6. In the projected form, second variation came within 10% of self-consistent runs for 56 of the 58 of those that had both."}, "notes": ["The anisotropy field is 2K/M, the magnetic hardness is √(K/μ₀M²), and the bound on the energy product is for a coercivity as large as that field.", "The anisotropy is for 0 K, and includes the dipolar energy. We haven't tested the orbital moments against measurements.", "An element's sites are numbered as they come in the structure.", "The remaining notes are on the crystal's structure and ground state.", "r²SCAN can give a metal moments that are too large, or that the real one lacks, and can choose the wrong order."], "caution": "The crystal's structure or ground state is in some doubt; see the notes after the results.", "values": {"anisotropy_constant_MJ_per_m3": 0.15, "anisotropy_energy_meV_per_magnetic_atom": 0.16, "easy_axis": "c", "direction_is_clear_of_the_k_point_error": true, "anisotropy_field_T": 1.4, "magnetic_hardness_parameter": 1.62, "bound_on_the_energy_product_kJ_per_m3": 15, "spin_magnetisation_T": 0.27, "orbital_moments_μB": {"spins along c": {"Cu1": 0.002, "Fe": 0.06}, "spins along a": {"Cu1": 0.002, "Fe": 0.055}}}, "structure": {"cell": {"a": 5.56, "c": 11.159}, "sites": [["Cu", "4c", 0, 0.5, 0], ["Cu", "4e", 0, 0, 0.2436], ["Fe", "2a", 0, 0, 0], ["Se", "8i", 0.2473, 0.2473, 0.3748]], "relaxed_in": "r²SCAN", "starting_structure": "a calculated one from the Alexandria database"}, "ground_state": {"method": "r²SCAN", "program": "dft", "energy_above_hull_meV_per_atom": 12, "magnetic_order": "ferromagnetic"}, "notes_on_the_results": {"notes": ["Spin–orbit coupling is added to the collinear state by second variation. In r²SCAN the spin moments within atomic spheres are Cu1 0.04, Cu2 0.03, Fe 3.31, Se 0.06 μB.", "The easy axis is c. Spins at right angles to it, along a, cost 0.165 meV per magnetic atom more, so K = 0.153 MJ/m³, to within about 0.033 from the k-points and how they are summed.", "In meV per magnetic atom, the energy along a less that along c is made of +0.171 from spin–orbit coupling in second variation with smearing, −0.003 from removing the smearing and −0.003 from the dipolar fields between the atoms (without a sample's shape). Half the change in each element's spin–orbit energy is Cu −0.003, Fe +0.085, Se +0.085. That splits what two elements cause together equally between them, and would add up to the first part if second order were exact.", "Orbital moments are means over a site's atoms, projected on orthogonalised (Löwdin) atomic orbitals, in second variation, and positive where parallel to the atom's spin.", "The dipolar part is summed over the spin density of the run without spin–orbit coupling. It leaves out each atom's field on itself, taking an atom to be all the points that lie nearest to it.", "In its projected form, r²SCAN sees the spin density only along the direction that is being tested, so a tilt of the spins away from that direction has no exchange field.", "The finest k-mesh has 6,615 points. The directions' energies are summed on it by tetrahedra, which have no smearing but converge more slowly with the k-mesh. The density, the spin and orbital moments and the elements' shares have a Gaussian smearing of 0.1 eV. The PAW data and the cutoff, of 561 eV, are the defaults of the DFT code.", "The remaining notes are on the crystal's structure and ground state.", "The Fe ions lie on a symmetry axis and, by a rough count from the net moment, may have their d level partly filled. Uniform strains that split it led to no clearly lower state, but no run started from a Jahn–Teller distortion that alternates from ion to ion. So r²SCAN could have missed a gap that needs such a distortion, or an order of the orbitals or charges."]}, "run_times": {"this_property": ["r²SCAN single point (9 atoms, 245 k-points, spin-polarised): 36 s on 4 vCPUs (Intel Xeon).", "NumPy and SciPy, dipolar sum over the spin density: 4 s on 4 vCPUs (Intel Xeon).", "r²SCAN single point with force-theorem magnetic anisotropy, continued from the converged state, 2 runs (9 atoms, 245 k-points, spin-polarised): 3.6 min (1,960-point k-mesh for the non-self-consistent bands) and 7.2 min (6,615-point k-mesh for the non-self-consistent bands) on 4 vCPUs (Intel Xeon).", "Together these used 46 vCPU-minutes."]}}